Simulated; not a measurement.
{"title": "CHF₃ breaking its C–F bond, on bare NiAl(110)", "sort": "an etchant's dissociation", "process": "chemical etching, by neutral molecules or atoms in a vacuum, with no ions, light or solvent", "equation": "the surface + CHF₃(g) → CHF (on 1 Ni) + 2 F (each on 1 Al)", "notation": "A star marks an atom that is bound to the rest of the solid, a dot a dangling bond, and (g) one molecule or atom in the gas.", "surface": "bare NiAl(110).", "molecules": ["CHF₃, trifluoromethane"], "series": [{"series": "A molecule breaks one of its bonds on a bare surface (the surface: bare NiAl(110))", "what_changes": "the etchant", "here": "CHF₃"}, {"series": "A molecule breaks one of its bonds on a bare surface (the etchant: CHF₃)", "what_changes": "the surface and its site", "here": "bare NiAl(110)"}], "method": {"slab": "The slab was cut from the bulk crystal, with 4 atomic layers. The lowest 2 are held at the bulk's places. For this record DFT relaxed all but the 32 held atoms of the slab's 64 (Al₃₂Ni₃₂), in a periodic cell of 11.43 by 9.90 Å at 125° (0.92 nm²) that is 25 Å high.", "dft": "Plane-wave PAW DFT, with a cutoff of 570 eV (around which the plane waves fade out), a 3×3 mesh of k-points centred on Γ, Gaussian smearing of 0.2 eV and a dipole correction. Each gas is one molecule in a box, at the same cutoff. Structures were converged on r²SCAN+rVV10's own forces, to 0.03 eV/Å unless a doubt says otherwise, by our optimiser, in which a learned potential only chooses the next point. Each energy is then a single point with a search for lower electronic states, magnetic ones included. The values in rev-vdW-DF2 and RPBE are such single points on r²SCAN+rVV10's structures, and not those methods' own minima or saddles. RPBE has no dispersion term, so can put a state that dispersion binds, as it does a large adsorbed molecule, far too high.", "search": "Paths were searched with the potential PET-MAD (PET-MAD-S 1.6, learned from r²SCAN without spin), with D3(BJ) added. From 8 choices of reacting atoms it relaxed 105 poses with the bonds half made, tried to climb from 22 of them to saddles, and drove the bonds from 10 other starts, and found 16 paths, repeats included. The choices were of these sorts: with only F drawn to Al; with only F drawn to Ni; with F drawn to Al and C to Al; with F drawn to Ni and C to Al; with F drawn to Al and C to Ni; with F drawn to Ni and C to Ni. 7 of the lowest paths were then tried in DFT. The record gives one that runs downhill from the gas if there is one, and otherwise the lowest, preferring those without side reactions. Each saddle has a negative curvature in DFT, and was followed down on both sides. A lower path, or another reaction altogether, may exist. Any barrier between the gas and the path's start wasn't searched for in DFT. Beside those counts, a second search from 40 new starts, with another learned potential, offered DFT one further path. The path that is given came from it. The lowest product was sought from poses of the whole gas, and then by 381 relaxations in another learned potential, with the fragments set down at random sites or as in like cases' products. DFT relaxed 6 of the forms that those searches gave. The times that are listed leave out those searches' runs on the potentials.", "zero_point_terms": "They are harmonic, from the vibrations of 6 atoms at and around the reacting bonds, with all the others held.", "warnings": "The optimiser's points go through the program's interface for dynamics, which can warn of a trajectory's energy whenever the search jumps to an unrelated structure. A real change of electronic state at a given structure shows against its single point, and is then listed as a doubt."}, "known_errors": ["This sort of step hasn't been checked against measurements. Where 17 saddles from the same search were set against experiments, mostly for small molecules on silicon and metals, r²SCAN+rVV10's energy from the gas was off by 0.38 eV on average (70% of their mean size), and too low in 16. In a related check of 14 measured bonds of H, O, Cl and I atoms to metals, r²SCAN+rVV10 overbound by a mean 12% (28% in the four with a halogen), where RPBE erred by 5%.", "In a random 44 steps with a whole barrier, a harder search from another seed moved that by a mean 0.04 eV (3%), and lowered no highest saddle by over 0.05 eV, but in two it found only a barrier 0.3 or 0.5 eV (5 or 48%) higher. Of eight with a partial or stray path, it lowered one by 1.05 eV (75% of those barriers' mean). Of 11 with no barrier, it gave a saddle in one. ", "Energies are electronic ones, extrapolated to no smearing, with no zero-point, thermal or entropy terms and no spin–orbit coupling. They hold for this slab and coverage, and the slab's size wasn't varied for this case."], "doubts": ["Some of these results are doubtful; see the notes after them."], "reacting_bonds": {"mechanism_searched": "One C–F bond parts. The halves were drawn towards open atoms of the surface, but are free to end anywhere, or to part further.", "site_and_mechanism": "with only F drawn to Al", "bonds_to_break": ["F67–C65"], "pairs_that_the_search_drew_together": ["Al57–F67"]}, "outcome": "One saddle was found on the path. The lowest product found with no other bond of the gas parted is CHF₂ (on 2 Al and 1 Ni) + F (on 1 Al).", "values": [{"quantity": "barrier", "definition": "The energy of the saddle less that of the path's start.", "eV": {"r²SCAN+rVV10": 1.03, "rev-vdW-DF2": 1.02, "RPBE": 1.23}, "agreement": "The slab's 2 methods with dispersion span 0.01 eV, or 1% of r²SCAN+rVV10's value.", "zero_point_term_to_add_eV": {"r²SCAN+rVV10": -0.12}}, {"quantity": "saddle's energy from the gas", "definition": "The energy of the saddle less that of the reactants apart. It's negative where the saddle lies below the gas's level.", "eV": {"r²SCAN+rVV10": 0.84, "rev-vdW-DF2": 0.86, "RPBE": 1.3}, "agreement": "The slab's 2 methods with dispersion agree on the sign, and span 0.02 eV, or 2% of r²SCAN+rVV10's value. RPBE, without dispersion, has the same sign as r²SCAN+rVV10.", "zero_point_term_to_add_eV": {"r²SCAN+rVV10": -0.12}}, {"quantity": "reverse barrier", "definition": "The energy of the saddle less that of the path's end.", "eV": {"r²SCAN+rVV10": 2.3, "rev-vdW-DF2": 2.21, "RPBE": 1.9}, "agreement": "The slab's 2 methods with dispersion span 0.09 eV, or 4% of r²SCAN+rVV10's value.", "zero_point_term_to_add_eV": {"r²SCAN+rVV10": 0.0}}, {"quantity": "largest rise", "definition": "Each method's own largest rise from one state to a later one, between the reactants and the products, among the states that it calculated. In r²SCAN+rVV10 it's from the path's start to the saddle.", "eV": {"r²SCAN+rVV10": 1.03, "rev-vdW-DF2": 1.02, "RPBE": 1.3}, "agreement": "The slab's 2 methods with dispersion span 0.01 eV, or 1% of r²SCAN+rVV10's value.", "zero_point_term_to_add_eV": {"r²SCAN+rVV10": -0.12}}, {"quantity": "adsorption energy", "definition": "The energy of the path's start less that of the reactants apart. It's negative where the gas binds, before it reacts. Only places near the reacting sites were searched.", "eV": {"r²SCAN+rVV10": -0.19, "rev-vdW-DF2": -0.16, "RPBE": 0.07}, "agreement": "The slab's 2 methods with dispersion agree on the sign, and span 0.03 eV, or 16% of r²SCAN+rVV10's value. RPBE, without dispersion, has the opposite sign to r²SCAN+rVV10.", "zero_point_term_to_add_eV": {"r²SCAN+rVV10": 0.01}}, {"quantity": "reaction energy", "definition": "The energy of the path's end less that of the reactants apart. It's negative where the step releases energy. The product is the minimum in which this path ends, and may not be the lowest.", "eV": {"r²SCAN+rVV10": -1.46, "rev-vdW-DF2": -1.35, "RPBE": -0.6}, "agreement": "The slab's 2 methods with dispersion agree on the sign, and span 0.11 eV, or 8% of r²SCAN+rVV10's value. RPBE, without dispersion, has the same sign as r²SCAN+rVV10.", "zero_point_term_to_add_eV": {"r²SCAN+rVV10": -0.12}}, {"quantity": "reaction energy to the lowest product found, with no further reaction", "definition": "The energy of the same bond's splitting, to the lowest product of a separate search over sites and conformers, which a learned potential proposed and DFT relaxed. No path to that product was calculated. This case's series take this value. In it C65 is bonded to H66, F69, F68 and Ni56; F67 is bonded to Al61. The path's own product is lower, but has reacted further.", "eV": {"r²SCAN+rVV10": -1.15, "rev-vdW-DF2": -1.01, "RPBE": -0.17}, "agreement": "The slab's 2 methods with dispersion agree on the sign, and span 0.14 eV, or 12% of r²SCAN+rVV10's value. RPBE, without dispersion, has the same sign as r²SCAN+rVV10."}], "rate_constants": {"about": "log₁₀ of rates in s⁻¹ over one saddle at one site, by harmonic transition-state theory. Each takes its method's energies, and r²SCAN+rVV10's quantum vibrations of the atoms that the zero-point terms cover, with those under 50 cm⁻¹ raised to that. The spread is that of the methods with dispersion. It isn't the whole error, since tunnelling, other paths, anharmonic motion and the other atoms' entropy are left out. None is given where a barrier is too low for the theory, or from a molecule that the method binds by under 3kT. They haven't been checked against measurements, and aren't rates of growth or etching.", "tables": [{"of": "From the gas over the saddle. It's for a free site and an ideal gas at 1 Torr, and holds while adsorbed molecules mostly desorb again. None is given where they would mostly fill the site.", "rates": [{"celsius": 25, "log10_per_second": {"r²SCAN+rVV10": -10.0, "rev-vdW-DF2": -10.4, "RPBE": -17.8}, "spread_in_decades": 0.4}, {"celsius": 250, "log10_per_second": {"r²SCAN+rVV10": -4.0, "rev-vdW-DF2": -4.2, "RPBE": -8.5}, "spread_in_decades": 0.2}, {"celsius": 600, "log10_per_second": {"r²SCAN+rVV10": -0.5, "rev-vdW-DF2": -0.7, "RPBE": -3.2}, "spread_in_decades": 0.2}]}, {"of": "From the path's start over the saddle. The molecule can desorb instead, so this doesn't rank gases by how readily they react.", "rates": [{"celsius": 25, "log10_per_second": {"r²SCAN+rVV10": -2.6, "rev-vdW-DF2": -2.4, "RPBE": null}, "spread_in_decades": 0.2}, {"celsius": 250, "log10_per_second": {"r²SCAN+rVV10": 4.3, "rev-vdW-DF2": 4.4, "RPBE": null}, "spread_in_decades": 0.1}]}, {"of": "Backwards from the path's end over the saddle.", "rates": [{"celsius": 25, "log10_per_second": {"r²SCAN+rVV10": -25.8, "rev-vdW-DF2": -24.2, "RPBE": -18.9}, "spread_in_decades": 1.6}, {"celsius": 250, "log10_per_second": {"r²SCAN+rVV10": -8.9, "rev-vdW-DF2": -8.0, "RPBE": -5.0}, "spread_in_decades": 0.9}, {"celsius": 600, "log10_per_second": {"r²SCAN+rVV10": 0.1, "rev-vdW-DF2": 0.6, "RPBE": 2.4}, "spread_in_decades": 0.5}]}]}, "states": {"about": "All of these are r²SCAN+rVV10's, unless a key names another method. An atom's number is its place in the cell, and a bonded neighbour is any atom within about 1.3 times the sum of the covalent radii, which at a saddle can be a mere contact. Energies count from the surface before the step, with any arriving gas far away. An imaginary wavenumber is from DFT's curvature along a direction that the optimiser's model gave, so its size is a lower limit. Stiff vibrations are the harmonic ones above 1300 cm⁻¹, of the atoms around the reacting bonds alone. Atoms' moments are Hirshfeld's. Where a molecule has no bound empty level, its LUMO is a state of its box. The dipole is the whole cell's, and is positive where its positive end is on top.", "in_order": [{"state": "the surface before the step", "is": "a minimum", "bonded_neighbours_Å": {"Al57": "Ni54 2.48, Ni51 2.48, Ni49 2.48, Ni52 2.48, Ni38 2.56, Ni36 2.56, Al59 2.86, Al63 2.86, Al41 2.91, Al44 2.91"}, "bader_charges_e": {"Al57": 1.51}, "work_function_eV": 4.87, "dipole_e_Å": 0.08}, {"state": "the arriving gas", "is": "a molecule of CHF₃", "lengths_Å": {"F67–C65": 1.34}, "stiff_vibrations_per_cm": [1378, 1383, 3103], "bonded_neighbours_Å": {"C65": "H66 1.09, F68 1.34, F67 1.34, F69 1.34", "F67": "C65 1.34"}, "bader_charges_e": {"C65": 1.93, "F67": -0.67}, "homo_lumo_gap_eV": {"r²SCAN+rVV10": 9.86}}, {"state": "the path's start", "is": "a minimum", "energy_eV": -0.19, "lengths_Å": {"F67–C65": 1.35, "Al57–F67": 3.11}, "stiff_vibrations_per_cm": [1370, 1382, 3063], "bonded_neighbours_Å": {"Al57": "Ni49 2.48, Ni51 2.48, Ni52 2.48, Ni54 2.48, Ni36 2.56, Ni38 2.56, Al63 2.86, Al59 2.86, Al41 2.91, Al44 2.92", "C65": "H66 1.09, F68 1.34, F69 1.34, F67 1.35", "F67": "C65 1.35"}, "bader_charges_e": {"Al57": 1.56, "C65": 1.9, "F67": -0.69, "sum over the atoms from the gas": -0.05}, "work_function_eV": 5.24, "dipole_e_Å": -0.11}, {"state": "the saddle", "is": "a saddle", "energy_eV": 0.84, "lengths_Å": {"F67–C65": 2.33, "Al57–F67": 1.72}, "imaginary_wavenumber_per_cm": 249, "stiff_vibrations_per_cm": [1430, 3121], "bonded_neighbours_Å": {"Al57": "F67 1.72, Ni49 2.52, Ni51 2.53, Ni54 2.54, Ni52 2.55, Ni36 2.71, Ni38 2.71, Al63 2.90, Al59 2.90, Al41 3.08, Al44 3.09", "C65": "H66 1.09, F68 1.28, F69 1.28", "F67": "Al57 1.72"}, "bader_charges_e": {"Al57": 1.97, "C65": 1.44, "F67": -0.89, "sum over the atoms from the gas": -0.61}, "moments_muB": {"cell": -0.59, "Al57": 0.0, "C65": -0.4, "F67": -0.02}, "work_function_eV": 4.71, "dipole_e_Å": 0.16}, {"state": "the path's end", "is": "a minimum", "energy_eV": -1.46, "lengths_Å": {"F67–C65": 2.81, "Al57–F67": 1.69}, "stiff_vibrations_per_cm": [1368, 3078], "bonded_neighbours_Å": {"Al57": "F67 1.69, Ni51 2.55, Ni49 2.55, Ni54 2.55, Ni52 2.57, Ni38 2.61, Ni36 2.66, Al63 2.88, Al59 2.92, Al44 3.05, Al41 3.09", "C65": "H66 1.09, F68 1.33, Ni54 1.79", "F67": "Al57 1.69"}, "bader_charges_e": {"Al57": 2.01, "C65": 0.39, "F67": -0.89, "sum over the atoms from the gas": -1.93}, "work_function_eV": 5.41, "dipole_e_Å": -0.19, "other_bonds_since_the_reactants": "Ni54–C65 and Al59–F69 formed, and C65–F69 parted"}]}, "structures": {"about": "Positions in Å of the reacting groups and the atoms that hold them, with the vacuum along +z. The minima and saddles are r²SCAN+rVV10's. The slab is periodic in its plane, so two bonded atoms may be printed a cell apart.", "the path's start": "Ni54 5.71 8.08 11.94; Al57 4.29 6.06 12.14; Al59 7.14 6.06 12.13; C65 5.05 7.43 15.66; H66 5.32 8.05 14.80; F67 4.44 6.30 15.23; F68 4.22 8.06 16.48; F69 6.14 7.07 16.35", "the saddle": "Ni54 5.75 8.09 11.94; Al57 4.29 6.05 12.38; Al59 7.17 6.06 12.10; C65 5.52 7.73 15.20; H66 6.03 8.35 14.47; F67 4.28 6.10 14.10; F68 4.43 8.12 15.76; F69 6.13 6.78 15.80", "the path's end": "Ni54 5.69 8.19 12.07; Al57 4.26 6.09 12.35; Al59 7.18 6.05 12.27; C65 5.71 8.28 13.85; H66 6.40 7.78 14.53; F67 4.08 6.01 14.03; F68 4.85 8.98 14.60; F69 7.40 5.98 13.94"}, "notes_on_the_results": {"doubts": ["By the path's end, C65–F69 parted too. The search didn't ask for that, and the energies include it.", "The single point of the saddle, whose energy is the one used, lies 0.20 eV below the run that made its structure, so the two are probably in different electronic states."]}, "run_times": ["search for the step's paths with the learned potential PET-MAD and D3(BJ) (69 atoms): 3,018 s on 16 vCPUs (AMD EPYC).", "starts for a second search with the learned potential PET-MAD and D3(BJ) (69 atoms): 222 s on 8 vCPUs (AMD EPYC).", "searches for saddles and their ends with a learned potential, and not DFT (69 atoms): 144 s on one shared H100.", "single points on a second search's paths with the learned potential PET-MAD and D3(BJ) (69 atoms): 29 s on 4 vCPUs (Intel Xeon).", "r²SCAN+rVV10 relaxation, with the learned potential PET-MAD choosing the steps, 10 runs (64 to 69 atoms): 104 to 525 s each on 16 vCPUs (AMD EPYC, AMD EPYC 9755, Intel Xeon, Intel Xeon 6975P-C).", "r²SCAN+rVV10 single point, with a search for lower electronic states, 13 runs (64 to 69 atoms): 443 to 1,252 s each on 16 vCPUs (AMD EPYC, AMD EPYC 9755, Intel Xeon, Intel Xeon 6975P-C).", "r²SCAN+rVV10 relaxation of a molecule in the DFT code, with the learned potential PET-MAD choosing the steps (5 atoms): 20 s on 8 vCPUs (AMD EPYC).", "r²SCAN+rVV10 single point of a molecule in the DFT code, with a search for lower electronic states (5 atoms): 22 s on 8 vCPUs (AMD EPYC).", "r²SCAN+rVV10 search for saddles and their ends in the DFT code, with the learned potential PET-MAD choosing the steps, 2 runs (69 atoms): 2,626 to 54,171 s each on 16 vCPUs (AMD EPYC, Intel Xeon).", "rev-vdW-DF2 single point, with a search for lower electronic states, 2 runs (64 to 69 atoms): 267 to 451 s each on 16 vCPUs (AMD EPYC 9755, Intel Xeon).", "RPBE single point, with a search for lower electronic states, 2 runs (64 to 69 atoms): 262 to 450 s each on 16 vCPUs (AMD EPYC 9755, Intel Xeon).", "rev-vdW-DF2 single point of a molecule in the DFT code, with a search for lower electronic states (5 atoms): 11 s on 8 vCPUs (AMD EPYC).", "RPBE single point of a molecule in the DFT code, with a search for lower electronic states (5 atoms): 7 s on 8 vCPUs (AMD EPYC).", "rev-vdW-DF2 single points on 3 structures in the DFT code, with a search for lower electronic states (69 atoms): 649 s on 16 vCPUs (AMD EPYC).", "RPBE single points on 3 structures in the DFT code, with a search for lower electronic states (69 atoms): 1,577 s on 16 vCPUs (Intel Xeon).", "r²SCAN+rVV10 force constants by finite differences in the DFT code, 4 runs (64 to 69 atoms): 259 to 1,909 s each on 16 vCPUs (AMD EPYC, Intel Xeon).", "r²SCAN+rVV10 force constants by finite differences in the DFT code (5 atoms): 59 s on 8 vCPUs (AMD EPYC)."]}